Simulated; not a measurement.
{"formula": "MgZn3O4", "space_group": "Pmn2_1", "property": "Seebeck coefficient against doping and temperature", "of": {"carriers": "holes"}, "method": {"name": "Boltzmann equation at a constant relaxation time, on r²SCAN's bands with spin–orbit coupling", "program": "The DFT code and BoltzTraP2 26.3.1"}, "notes": ["BoltzTraP2 interpolated the bands from 109 k-points that symmetry leaves distinct, and misses further points near the edges by about 1 meV.", "Each mass is that of one parabolic band with as many holes and the same conductivity or Seebeck coefficient.", "The values without an axis are for grains of all orientations side by side.", "While one sign of carrier conducts, the coefficient depends on how the relaxation time changes with energy, and not on its length. The second set of values has scattering in proportion to the density of states, which in doped crystals missed measurements by more, nearly always falling short, and sometimes had the wrong sign.", "Doping only moves the Fermi level in the static crystal's bands, which is crude at 10²¹ per cm³. Phonon drag and polarons are left out, and whether the crystal can be so doped or so heated isn't calculated.", "The remaining notes are on the crystal's structure and ground state.", "The gap of an oxide of Zn, Cd, In or tetravalent Sn in r²SCAN is often half the real one."], "caution": "Some of these results are doubtful; see the notes after them.", "values": {"net_doping_per_cm3": [1e+18, 1e+19, 1e+20, 1e+21], "seebeck_coefficient_microvolt_per_K": {"300 K": [676, 479, 289, 129], "600 K": [783, 585, 388, 200], "900 K": [831, 633, 435, 241]}, "seebeck_coefficient_with_scattering_by_density_of_states_microvolt_per_K": {"300 K": [568, 372, 195, 80], "600 K": [704, 506, 312, 144], "900 K": [769, 570, 374, 188]}, "seebeck_coefficient_by_axis_microvolt_per_K": {"a": {"300 K": [662, 465, 278, 128], "600 K": [775, 577, 380, 194], "900 K": [822, 624, 426, 232]}, "b": {"300 K": [679, 482, 289, 124], "600 K": [778, 580, 383, 194], "900 K": [826, 627, 430, 235]}, "c": {"300 K": [694, 496, 304, 137], "600 K": [798, 600, 403, 213], "900 K": [846, 648, 450, 255]}}, "conductivity_over_relaxation_time_1e18_per_ohm_m_s": {"300 K": [0.01, 0.1, 0.99, 9.7], "600 K": [0.0095, 0.095, 0.95, 9.4], "900 K": [0.0089, 0.089, 0.89, 8.7]}, "conductivity_over_relaxation_time_by_axis_1e18_per_ohm_m_s": {"a": {"300 K": [0.012, 0.12, 1.2, 11], "600 K": [0.011, 0.11, 1.1, 10], "900 K": [0.0098, 0.098, 0.97, 9.4]}, "b": {"300 K": [0.0095, 0.095, 0.95, 9.3], "600 K": [0.0089, 0.089, 0.89, 8.6], "900 K": [0.0081, 0.081, 0.81, 7.8]}, "c": {"300 K": [0.0081, 0.081, 0.82, 8.8], "600 K": [0.0088, 0.088, 0.88, 9.0], "900 K": [0.0087, 0.087, 0.88, 8.8]}}, "fermi_level_below_the_valence_band_top_eV": {"300 K": [-0.13, -0.07, 0.0, 0.09], "600 K": [-0.32, -0.2, -0.08, 0.06], "900 K": [-0.55, -0.37, -0.19, 0.01]}, "conductivity_mass_in_electron_masses": {"300 K": [2.8, 2.8, 2.8, 2.9], "600 K": [3.0, 3.0, 3.0, 3.0], "900 K": [3.2, 3.2, 3.2, 3.3]}, "seebeck_mass_in_electron_masses": {"300 K": [4.1, 4.1, 4.3, 5.0], "600 K": [4.7, 4.7, 4.7, 4.8], "900 K": [4.6, 4.6, 4.6, 4.5]}, "highest_power_factor_over_relaxation_time_1e10_W_per_m_K2_s": {"300 K": 16, "600 K": 37, "900 K": 50}, "doping_at_that_power_factor_per_cm3": {"300 K": 1e+21, "600 K": 1e+21, "900 K": 1e+21}, "seebeck_coefficient_at_that_power_factor_microvolt_per_K": {"300 K": 129, "600 K": 200, "900 K": 241}, "gap_of_these_bands_eV": 1.94}, "structure": {"cell": {"a": 6.486, "b": 5.617, "c": 5.187}, "sites": [["Mg", "2a", 0, 0.1659, 0], ["Zn", "2a", 0, 0.8307, 0.4997], ["Zn", "4b", 0.2499, 0.3342, 0.5], ["O", "2a", 0, 0.1657, 0.6195], ["O", "2a", 0, 0.8339, 0.1175], ["O", "4b", 0.2487, 0.3326, 0.1178]], "relaxed_in": "r²SCAN", "starting_structure": "a calculated one from the Alexandria database"}, "ground_state": {"method": "r²SCAN", "program": "dft", "energy_above_hull_meV_per_atom": 24, "magnetic_order": "none"}, "notes_on_the_results": {"notes": ["The bands have a gap of 1.94 eV, against a gap of 1.95 eV without spin–orbit coupling.", "Within 0.3 eV of their top, the valence bands have maxima at Γ (one valley), at Γ (one valley, 0.03 eV lower) and at Γ (one valley, 0.07 eV lower).", "The highest power factor is sought among the dopings of 10¹⁷ to 10²¹ per cm³ that give the coefficient the carriers' own sign, and leave the Fermi level within 0.5 eV of the gap. At 300, 600 and 900 K it is still rising at one of those limits."], "on_the_method": {"known_error": "In our only tests with gaps over 1 eV in r²SCAN, on three oxides and TiCoSb, whose gaps reach 2.2 eV, it fell short of all 14 measured coefficients, typically by a third."}}, "run_times": {"this_property": ["r²SCAN+SOC single point with band energies, 3 runs (16 atoms, 48 k-points): from 22 s (bands at 29 k-points) to 28 s (bands at 55 k-points) on 16 vCPUs (AMD EPYC), summing to 73 s.", "BoltzTraP2, band interpolation and Boltzmann transport (16 atoms, 22 bands, 109 irreducible k-points): 9 s on 4 vCPUs (AMD EPYC).", "BoltzTraP2, band interpolation and search for valleys (16 atoms, 22 bands, 109 irreducible k-points): 4 s on 4 vCPUs (AMD EPYC).", "Together these used 20 vCPU-minutes."]}}